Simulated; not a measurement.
{"formula": "MnRhPtGa", "space_group": "I-4m2", "property": "electric field gradients and quadrupole couplings", "method": {"name": "r²SCAN", "program": "dft", "known_error": "These runs use the DFT code's usual PAW data, as the ground state did."}, "notes": ["The gradients are for atoms at rest. Vzz is the tensor's principal value of largest size. A coupling is the size of eQVzz/h, for the isotope's tabulated quadrupole moment Q (Stone, IAEA, INDC(NDS)-0833, 2021).", "Spin–orbit coupling is left out, which can move the gradients at and beside Pt. In our tests it moved some heavy elements' by next to nothing, and Bi's in Bi₂Se₃ by over half.", "We haven't compared a gradient at Pt with measurement, so the known error doesn't cover it.", "The gradients are those of the magnetic state, whose order, uneven filling of the orbitals or slight distortion can give a site a gradient or an asymmetry that the structure's symmetry forbids. Where it makes a site's atoms differ, the largest is given. An NQR line leaves out the hyperfine field of that order, which would split it.", "The remaining notes are on the crystal's structure and ground state.", "r²SCAN can give a metal moments that are too large, or that the real one lacks, and can choose the wrong order."], "caution": "Some of these results are doubtful; see the notes after them.", "structure": {"cell": {"a": 4.074, "c": 6.816}, "sites": [["Mn", "2a", 0, 0, 0], ["Rh", "2c", 0, 0.5, 0.25], ["Pt", "2d", 0, 0.5, 0.75], ["Ga", "2b", 0, 0, 0.5]], "relaxed_in": "r²SCAN", "starting_structure": "a calculated one from the Open Quantum Materials Database"}, "values": {"sites": {"Mn": {"Vzz_1e21_V_per_m2": -1.78, "asymmetry": 0.0, "isotope": "55Mn", "quadrupole_coupling_size_MHz": 14.2, "highest_NQR_line_MHz": 4.25}, "Rh": {"Vzz_1e21_V_per_m2": 4.97, "asymmetry": 0.0}, "Pt": {"Vzz_1e21_V_per_m2": 15.9, "asymmetry": 0.0, "Vzz_axis": "along c"}, "Ga": {"Vzz_1e21_V_per_m2": -0.68, "asymmetry": 0.0, "isotope": "69Ga", "quadrupole_coupling_size_MHz": 2.82, "highest_NQR_line_MHz": 1.41}}}, "ground_state": {"method": "r²SCAN", "program": "dft", "energy_above_hull_meV_per_atom": 32, "magnetic_order": "antiferromagnetic"}, "notes_on_the_results": {"notes": ["By Löwdin's projections in the DFT code, Pt's d orbitals hold 9.05 electrons, and dxy + dx²−y² − (dxz + dyz)/2 − dz² is −0.03, with z along the axis of Vzz. These counts move charge from anions to cations, so they compare only between sites with like neighbours, and to about 0.03 electron. A positive imbalance makes Vzz more positive, but uneven p orbitals, which aren't counted, often outweigh it.", "The gradient at Pt is what is left of large parts that cancel.", "At Mn, Rh and Ga, a coarser mesh of k-points may change the gradient by up to a quarter, or by 0.04 × 10²¹ V/m² where it is small.", "The remaining notes are on the crystal's structure and ground state.", "The crystal's relaxation began in space group F-43m with 4 atoms in the primitive cell, and didn't keep that symmetry.", "Against the structure on which the magnetic orders were first compared, the lowest one's relaxation strains the crystal by up to 11.1%."]}, "run_times": {"this_property": ["r²SCAN single point with electric field gradients (8 atoms, 3,468 k-points, spin-polarised): 62 s on 16 vCPUs (Intel Xeon).", "r²SCAN single point with electric field gradients on a coarser k-mesh as a check (8 atoms, 1,620 k-points, spin-polarised): 98 s on 4 vCPUs (Intel Xeon).", "r²SCAN single point (8 atoms, 720 k-points, spin-polarised): 61 s on 4 vCPUs (AMD EPYC).", "Together these used 27 vCPU-minutes."]}}